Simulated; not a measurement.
{"formula": "Hf4ON", "space_group": "I4_1md", "property": "plasma frequency and Fermi velocity", "method": {"name": "r²SCAN", "program": "The DFT code and BoltzTraP2 26.3.1", "known_error": "In our tests on 28 metals, its plasma frequencies missed the measured ones by 13% in the median and were mostly too high, most of all in the magnets Fe and FeSn, at 1.7 and 2.6 times the measured."}, "notes": ["BoltzTraP2 interpolated the bands from 726 irreducible k-points. The sums over the Fermi surface are at 300 K, without spin–orbit coupling. The plasma frequency is Drude's, unscreened. All electrons are taken to have one mean free path λ, which isn't calculated. Correlations that make electrons heavier are left out."], "structure": {"cell": {"a": 7.535, "c": 6.496}, "sites": [["Hf", "8b", 0, 0.2077, 0], ["Hf", "8b", 0, 0.2086, 0.4908], ["O", "4a", 0, 0, 0.7452], ["N", "4a", 0, 0, 0.2448]], "relaxed_in": "r²SCAN", "starting_structure": "a calculated one from the Alexandria database"}, "values": {"plasma_frequency_eV": 3.61, "rms_fermi_velocity_1e5_m_per_s": 4.52, "resistivity_times_mean_free_path_1e-16_ohm_m2": 17.6, "lowest_plasma_frequency_eV": 2.9, "highest_plasma_frequency_eV": 4.72, "resistivity_times_mean_free_path_along_best_axis_1e-16_ohm_m2": 10.3, "resistivity_times_mean_free_path_along_worst_axis_1e-16_ohm_m2": 27.2}, "ground_state": {"method": "r²SCAN", "program": "dft", "energy_above_hull_meV_per_atom": 80, "magnetic_order": "none"}, "notes_on_the_results": {"notes": ["The plasma frequency is 2.90 eV in the ab plane and 4.72 along c, with a root mean square of 3.61. On their own k-mesh, these sums have 0.37 states per eV and atom at the Fermi level.", "The resistivity times λ is 27.2 × 10⁻¹⁶ Ω m² in the ab plane and 10.3 along c, with a harmonic mean of 17.6."]}, "run_times": {"this_property": ["r²SCAN single point with band energies (12 atoms, 256 k-points, bands at 46 k-points): 36 s on 4 vCPUs (Intel Xeon).", "r²SCAN single point with band energies, 6 runs (12 atoms, 256 k-points): from 30 s (bands at 126 k-points) to 1.9 min (bands at 726 k-points) on 16 vCPUs (Intel Xeon), summing to 6.0 min.", "BoltzTraP2, band interpolation and Boltzmann transport, 4 runs (12 atoms): from 3 s (6 bands, 46 irreducible k-points) to 5 s (6 bands, 726 irreducible k-points) on 4 vCPUs (AMD EPYC), summing to 14 s.", "Together these used 1.7 vCPU-hours."]}}